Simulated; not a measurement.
{"formula": "CaAgAu2Ga", "space_group": "I-4m2", "property": "Bader charges", "method": {"name": "r²SCAN, with Bader's analysis of the density", "program": "our DFT code", "known_error": "In our tests on over 100 crystals, our DFT code's and VASP's mean charges of an element differed by 0.01 e in the median, and by about 0.3 e at most, in perchlorates, where our DFT code's match a calculation with all the electrons."}, "notes": ["A Bader charge is not an oxidation state: in a salt it's usually smaller, and in an alloy it also counts how the atoms share the space.", "Our own script averages the atoms' charges, and gives any maximum of the density on a bond between two like atoms of a non-metal or metalloid to those atoms.", "Electrons between the atoms, as in an electride, count as an atom's unless the density has a maximum there.", "The values leave out spin–orbit coupling."], "structure": {"cell": {"a": 4.031, "c": 12.863}, "sites": [["Ca", "2a", 0, 0, 0], ["Ag", "2c", 0, 0.5, 0.25], ["Au", "4e", 0, 0, 0.3948], ["Ga", "2d", 0, 0.5, 0.75]], "relaxed_in": "r²SCAN", "starting_structure": "a calculated one from the Alexandria database"}, "values": {"mean_charges_e": {"Ca": 1.48, "Ag": -0.06, "Au": -0.91, "Ga": 0.42}, "mean_basin_volumes_Å3": {"Ca": 14.1, "Ag": 19.6, "Au": 27.0, "Ga": 16.8}}, "ground_state": {"method": "r²SCAN", "program": "our DFT code", "energy_above_hull_meV_per_atom": 79, "magnetic_order": "none"}, "run_times": {"this_property": ["Our DFT code, r²SCAN single point with Bader charges (5 atoms, 864 k-points): 23 s on 4 vCPUs (Intel Xeon)."]}}